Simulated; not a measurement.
{"material": "amorphous SiO₂/largely crystalline HfO₂ with an oxide layer of 75% Te and 25% Sr", "family": "dipole layers between amorphous silica and largely crystalline hafnia", "design": {"dopant": "Sr", "codopant": "Te", "share": 75}, "added_cations_1e14_per_cm2": {"Sr": 1.81, "Te": 5.44}, "method": "Learned potentials made this structure. NEP89 quenched the two films, and PET-MAD relaxed them, and then, with every mass set to 25 u, melted the middle of the stack at 5000 K, held it at 3200 K for 4.5 ps, cooled it to 1400 K in 9 ps and then to 100 K, and relaxed it. r²SCAN at 500 eV (PAW, Γ point, dipole correction) then relaxed it for up to 12 steps, towards 0.12 eV/Å. Atoms tagged 0 stayed where the potentials put them, and those tagged 2 moved as one body. The undoped stacks' and crystalline oxides' values were calculated beforehand in the DFT code, with the same PAW files. A threshold shift is the vacuum step of a blank, which is the same stack with a layer of HfO₂, less this stack's.", "check_against_measurements": "This method missed its check: for six elements, differences between mean shifts were 0.32 V off, where 0.25 was allowed and predicting no change gives 0.44. That supports a large change's direction, and not its size. The other quantities are unchecked. Measured with Sr alone, in other stacks: the most negative of five caps of unknown dose (Kirsch et al., Applied Physics Letters, 2008), whose shifts were 0.25 to 0.6 V in size (Sivasubramani et al., VLSI Symposium 2007). No measured shift was compared for Te.", "limits": "There is no silicon channel, gate metal or fixed charge, and the layer was put at the interface by hand. The potentials have no explicit long-range electrostatics. PET-MAD's energies favour large dipoles more than r²SCAN's do, so it probably exaggerates differences between layers. The slab's free faces can set its gap. The melt's height is fixed by an assumed volume for each oxide, which the added thickness mostly repeats.", "note": "This is one small glass. Its step scatters from glass to glass by 0.6 to 1.2 V, depending on the layer, so only the mean of many is a prediction. A state's shares are as the DFT code divides it among the atoms, and another division would give other shares.", "zero_of_the_shifts": "The blank only adds HfO₂ to HfO₂, which should shift nothing, yet its vacuum step lies 0.26 ± 0.05 V from that of the stack with no layer, for an unknown cause. So the zero of these shifts is unsure by about that much, and those from the blank were mostly more negative than the measured ones.", "threshold_shift_of_all_cells_V": {"mean": -0.873, "standard_error": 0.079, "cells": 127, "mean_from_the_stack_with_no_layer": -0.61}, "r2SCAN": {"vacuum_step_hafnia_less_silica_eV": -0.777, "slab_gap_eV": 3.171, "highest_filled_state_shares": {"O": 0.76, "Si": 0.01, "Hf": 0.03, "Te": 0.2, "Sr": 0.0}, "lowest_empty_state_shares": {"O": 0.43, "Si": 0.0, "Hf": 0.03, "Te": 0.53, "Sr": 0.0}, "threshold_shift_V": -1.048, "largest_force_left_eV_per_angstrom": 0.267, "dopants": {"Sr": {"effective_coordination_number": 7.11, "oxygen_bond_angstrom": 2.637, "share_of_its_oxygens_on_Si": 0.33, "share_of_its_oxygens_on_Hf": 0.6}, "Te": {"effective_coordination_number": 3.03, "oxygen_bond_angstrom": 1.902, "share_of_its_oxygens_on_Si": 0.28, "share_of_its_oxygens_on_Hf": 0.44}}, "Si_O_Si_bridges": 44, "oxygens_on_one_Si": 8, "O_O_bonds": 0}, "structure_from_the_learned_potentials": {"cell_angstrom": [10.5, 10.5, 30.0], "elements": "O Si O O O O O O Si Si O O O Si O O O Si O O Si O O O Si Si O Si Si Si Si O O O O O O Si Si O Si O Si O O O O O Si Si O O O Si O O O Si O O Si O Si O O Si Si O O O O O Hf O O O Hf O O O O O O O O O Hf O Hf O O O O O O O Hf O O O O O Hf O Hf O O O Hf O Hf Hf Hf O O O Hf O Hf Hf O O O Hf Hf O Hf O Hf O O Hf O O O Hf O Hf Hf Hf O Hf O O O Te O O Sr O Te Te Te O Te O O O O O O O O O Sr Te", "tags": "1100001100011111010100011011000110001000100101011100010010010101011010002121112222112222121221221112211112122222121211112112212221221111121221111111111111111111111111", "positions_angstrom": [[1.345, 1.408, 13.365], [0.618, 1.534, 9.372], [7.84, 9.416, 5.833], [8.157, 5.403, 7.622], [1.144, 0.239, 6.08], [3.814, 4.537, 5.82], [6.542, 8.594, 10.292], [6.395, 0.805, 9.995], [5.002, 1.686, 6.355], [2.759, 5.348, 6.783], [5.724, 2.92, 5.609], [3.475, 9.601, 17.189], [4.187, 9.671, 10.128], [3.45, 8.892, 11.418], [0.674, 3.168, 9.743], [8.368, 7.363, 14.593], [7.448, 3.324, 9.131], [0.17, 4.355, 10.736], [1.737, 1.59, 8.202], [2.0, 8.127, 11.235], [8.158, 5.497, 5.995], [0.932, 2.723, 5.882], [3.029, 6.828, 6.201], [9.241, 4.824, 10.084], [0.519, 7.396, 11.202], [9.995, 9.21, 8.885], [10.064, 8.319, 10.238], [2.89, 0.818, 13.443], [6.322, 9.556, 6.399], [4.019, 7.942, 6.817], [8.679, 4.283, 8.672], [5.518, 6.004, 10.148], [0.903, 5.814, 10.862], [1.177, 5.092, 6.682], [6.14, 9.698, 8.017], [0.122, 8.522, 5.837], [3.019, 0.589, 15.014], [4.744, 5.787, 8.679], [5.435, 4.437, 6.064], [9.903, 0.354, 8.935], [0.327, 1.826, 12.18], [5.652, 0.36, 5.739], [0.051, 3.935, 6.46], [6.67, 2.837, 12.645], [9.838, 3.474, 7.854], [5.07, 3.043, 10.276], [8.956, 8.503, 7.873], [0.986, 1.047, 10.884], [4.07, 0.357, 16.307], [6.167, 2.286, 9.296], [4.578, 7.365, 8.254], [5.369, 8.294, 5.985], [9.338, 4.465, 5.506], [8.497, 7.739, 12.997], [8.583, 6.984, 5.594], [2.973, 9.179, 6.726], [3.163, 9.969, 12.589], [1.333, 9.26, 6.683], [5.412, 1.902, 7.9], [3.935, 1.918, 12.795], [9.041, 8.372, 6.251], [4.59, 7.776, 11.855], [1.845, 1.586, 6.582], [0.229, 3.487, 12.138], [5.596, 4.886, 7.626], [5.988, 7.311, 11.123], [5.761, 9.833, 9.587], [3.397, 1.702, 6.172], [9.998, 7.26, 12.496], [3.217, 5.222, 8.366], [0.969, 8.95, 8.24], [6.674, 5.241, 5.365], [6.553, 7.644, 24.208], [1.673, 0.512, 18.788], [0.01, 5.905, 24.582], [1.444, 9.419, 20.738], [8.194, 9.394, 19.226], [3.867, 4.058, 18.9], [2.451, 9.401, 24.629], [5.256, 9.393, 24.578], [2.77, 4.146, 22.805], [0.05, 4.157, 22.619], [4.188, 9.295, 21.008], [9.392, 2.322, 20.949], [2.452, 5.895, 24.623], [8.026, 0.647, 22.818], [6.552, 0.644, 24.205], [7.698, 9.398, 24.635], [0.208, 4.135, 20.564], [0.057, 0.648, 22.622], [1.932, 5.684, 17.256], [0.002, 2.408, 24.573], [2.776, 0.646, 22.814], [1.459, 5.672, 20.24], [5.307, 7.638, 22.62], [8.028, 7.651, 22.824], [2.972, 9.404, 19.239], [4.137, 2.455, 20.925], [9.499, 7.596, 19.026], [5.299, 4.143, 22.612], [2.446, 2.4, 24.624], [1.403, 2.521, 20.322], [5.678, 0.641, 20.573], [9.431, 9.433, 20.892], [2.987, 2.129, 18.984], [0.058, 7.662, 22.629], [6.695, 5.848, 20.736], [8.023, 4.152, 22.812], [3.89, 5.895, 23.095], [7.693, 2.397, 24.624], [9.14, 5.901, 23.108], [1.302, 4.15, 24.202], [3.087, 6.135, 18.943], [5.305, 0.64, 22.617], [1.798, 7.738, 18.923], [5.255, 5.889, 24.574], [5.612, 7.656, 20.539], [8.334, 9.057, 17.021], [0.397, 7.618, 20.449], [8.139, 5.914, 19.292], [5.251, 2.396, 24.571], [6.976, 7.668, 18.936], [4.328, 7.772, 18.967], [1.308, 7.651, 24.212], [1.303, 0.65, 24.207], [4.147, 5.904, 20.835], [3.892, 9.396, 23.101], [7.698, 5.894, 24.633], [9.136, 2.401, 23.099], [6.694, 2.458, 20.716], [0.008, 9.409, 24.593], [3.886, 2.397, 23.094], [4.228, 0.572, 19.27], [4.798, 5.876, 17.332], [9.509, 0.678, 18.884], [8.114, 2.395, 19.22], [7.019, 0.624, 18.96], [6.548, 4.145, 24.2], [0.329, 0.638, 20.434], [9.144, 9.401, 23.113], [2.777, 7.649, 22.817], [5.413, 4.132, 20.489], [9.344, 4.168, 19.128], [9.449, 5.942, 20.995], [1.477, 2.934, 17.399], [1.795, 4.246, 16.102], [6.703, 4.138, 18.835], [0.17, 9.158, 15.475], [5.708, 8.247, 16.797], [8.927, 1.083, 14.876], [9.573, 7.877, 16.18], [5.131, 4.055, 17.003], [7.931, 0.667, 13.423], [7.225, 7.002, 12.171], [5.016, 3.393, 12.19], [5.51, 10.434, 15.784], [8.334, 2.753, 17.092], [8.233, 5.731, 17.158], [6.754, 9.377, 20.757], [3.622, 4.096, 15.579], [6.488, 4.416, 15.472], [9.287, 1.308, 12.202], [3.863, 1.774, 17.125], [8.402, 9.346, 12.851], [0.154, 0.782, 16.624], [8.316, 4.26, 15.982]]}, "structure_after_r2SCAN": {"cell_angstrom": [10.5, 10.5, 30.0], "elements": "O Si O O O O O O Si Si O O O Si O O O Si O O Si O O O Si Si O Si Si Si Si O O O O O O Si Si O Si O Si O O O O O Si Si O O O Si O O O Si O O Si O Si O O Si Si O O O O O Hf O O O Hf O O O O O O O O O Hf O Hf O O O O O O O Hf O O O O O Hf O Hf O O O Hf O Hf Hf Hf O O O Hf O Hf Hf O O O Hf Hf O Hf O Hf O O Hf O O O Hf O Hf Hf Hf O Hf O O O Te O O Sr O Te Te Te O Te O O O O O O O O O Sr Te", "tags": "1100001100011111010100011011000110001000100101011100010010010101011010002121112222112222121221221112211112122222121211112112212221221111121221111111111111111111111111", "positions_angstrom": [[1.435, 1.378, 13.394], [0.635, 1.494, 9.389], [7.84, 9.416, 5.833], [8.157, 5.403, 7.622], [1.144, 0.239, 6.08], [3.814, 4.537, 5.82], [6.562, 8.595, 10.268], [6.373, 0.824, 9.996], [5.002, 1.686, 6.355], [2.759, 5.348, 6.783], [5.724, 2.92, 5.609], [4.438, 9.34, 16.566], [4.199, 9.629, 10.033], [3.464, 8.823, 11.286], [0.637, 3.111, 9.741], [8.565, 7.397, 14.423], [7.448, 3.324, 9.131], [0.184, 4.306, 10.732], [1.737, 1.59, 8.202], [2.047, 8.03, 11.057], [8.158, 5.497, 5.995], [0.932, 2.723, 5.882], [3.029, 6.828, 6.201], [9.255, 4.804, 10.091], [0.566, 7.332, 11.091], [9.995, 9.21, 8.885], [10.069, 8.272, 10.193], [2.984, 0.776, 13.211], [6.322, 9.556, 6.399], [4.019, 7.942, 6.817], [8.679, 4.283, 8.672], [5.544, 5.996, 10.113], [0.948, 5.75, 10.792], [1.177, 5.092, 6.682], [6.14, 9.698, 8.017], [0.122, 8.522, 5.837], [3.438, 0.505, 14.716], [4.744, 5.787, 8.679], [5.435, 4.437, 6.064], [9.903, 0.354, 8.935], [0.377, 1.787, 12.194], [5.652, 0.36, 5.739], [0.051, 3.935, 6.46], [6.507, 2.928, 12.656], [9.838, 3.474, 7.854], [5.059, 3.126, 10.206], [8.956, 8.503, 7.873], [1.042, 1.007, 10.891], [4.789, 0.14, 15.65], [6.147, 2.311, 9.301], [4.578, 7.365, 8.254], [5.369, 8.294, 5.985], [9.338, 4.465, 5.506], [8.53, 7.723, 12.804], [8.583, 6.984, 5.594], [2.973, 9.179, 6.726], [3.092, 9.895, 12.411], [1.333, 9.26, 6.683], [5.412, 1.902, 7.9], [3.823, 1.881, 12.379], [9.041, 8.372, 6.251], [4.613, 7.754, 11.798], [1.845, 1.586, 6.582], [0.327, 3.469, 12.142], [5.596, 4.886, 7.626], [6.01, 7.296, 11.068], [5.78, 9.845, 9.579], [3.397, 1.702, 6.172], [10.049, 7.213, 12.386], [3.217, 5.222, 8.366], [0.969, 8.95, 8.24], [6.674, 5.241, 5.365], [7.558, 7.389, 23.606], [2.62, 0.253, 18.18], [1.015, 5.65, 23.98], [2.436, 9.177, 20.152], [9.15, 9.164, 18.69], [4.822, 3.808, 18.28], [3.456, 9.147, 24.027], [6.261, 9.138, 23.976], [3.775, 3.891, 22.203], [1.056, 3.902, 22.016], [5.167, 9.03, 20.397], [10.384, 2.055, 20.358], [3.457, 5.641, 24.021], [9.031, 0.392, 22.215], [7.557, 0.39, 23.603], [8.703, 9.143, 24.033], [1.178, 3.885, 19.978], [1.062, 0.394, 22.019], [2.884, 5.408, 16.659], [1.007, 2.154, 23.97], [3.781, 0.392, 22.212], [2.432, 5.404, 19.616], [6.312, 7.384, 22.018], [9.034, 7.396, 22.222], [3.93, 9.157, 18.645], [5.127, 2.2, 20.325], [10.474, 7.383, 18.455], [6.304, 3.888, 22.01], [3.451, 2.146, 24.022], [2.372, 2.285, 19.702], [6.627, 0.413, 19.962], [10.43, 9.188, 20.314], [3.92, 1.879, 18.316], [1.064, 7.408, 22.027], [7.671, 5.535, 20.038], [9.028, 3.898, 22.21], [4.895, 5.641, 22.493], [8.698, 2.143, 24.021], [10.146, 5.646, 22.506], [2.307, 3.895, 23.6], [4.037, 5.88, 18.306], [6.31, 0.385, 22.015], [2.76, 7.488, 18.328], [6.26, 5.634, 23.972], [6.567, 7.396, 19.922], [9.3, 8.937, 16.567], [1.392, 7.378, 19.865], [9.185, 5.755, 18.707], [6.256, 2.142, 23.969], [7.936, 7.438, 18.336], [5.287, 7.522, 18.348], [2.313, 7.396, 23.61], [2.308, 0.395, 23.604], [5.127, 5.655, 20.219], [4.897, 9.142, 22.498], [8.703, 5.639, 24.031], [10.141, 2.147, 22.496], [7.681, 2.256, 20.076], [1.013, 9.154, 23.99], [4.892, 2.142, 22.492], [5.163, 0.326, 18.681], [5.76, 5.643, 16.683], [10.45, 0.45, 18.33], [9.12, 2.106, 18.635], [7.959, 0.38, 18.364], [7.553, 3.891, 23.598], [1.324, 0.396, 19.842], [10.15, 9.147, 22.51], [3.782, 7.394, 22.215], [6.347, 3.865, 19.869], [10.208, 3.929, 18.636], [10.46, 5.729, 20.406], [2.44, 2.665, 16.802], [2.648, 3.99, 15.489], [7.484, 3.791, 18.008], [0.715, 9.052, 14.587], [6.591, 8.013, 16.198], [8.888, 0.63, 14.846], [10.284, 7.768, 15.476], [6.164, 3.837, 16.443], [7.828, 0.56, 13.396], [7.248, 6.922, 12.09], [4.889, 3.468, 12.129], [6.091, 10.193, 14.782], [9.57, 2.547, 16.544], [9.352, 5.495, 16.63], [7.708, 9.132, 20.175], [4.377, 3.838, 14.817], [7.628, 4.135, 15.046], [9.364, 1.333, 12.312], [4.891, 1.502, 16.527], [8.292, 9.298, 12.618], [0.747, 0.6, 15.944], [9.446, 4.053, 15.448]]}, "run_times": ["melt and quench of 2 cells with the learned potential PET-MAD, 64 runs (166 atoms): 2,461 to 4,590 s each on 4 vCPUs (AMD EPYC, Intel Xeon).", "r²SCAN relaxation, 128 runs (166 atoms): 135 to 1,340 s each on 16 vCPUs (AMD EPYC, Intel Xeon).", "HSE06 single point, 3 runs (166 atoms): 553 to 999 s each on 16 vCPUs (AMD EPYC, Intel Xeon)."]}